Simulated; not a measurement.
{"formula": "CoPt5Zn4", "space_group": "P4/mmm", "property": "magnetic ground state among collinear orders", "method": {"name": "r²SCAN", "program": "dft", "known_error": "On metals of V to Ni other than oxides and halides in our tests, it told rightly whether a magnet has a net moment or is an antiferromagnet in 82 of 96, made strong magnets' net moments 14% too large on average, and gave moments to 13 of 22 that have no magnetic order. Its competing phases and elements may have used any of our builds. Put on one zero, their energies agreed within 0.13 meV per atom in nine of ten, but about one magnetic run in fifty ended in another state."}, "notes": ["The moments are spins alone, and a site's is that within a sphere whose radius is about 0.4 of its atom's shortest bond.", "A label such as Pt2 counts that element's sites, in the structure's order.", "The values with spin–orbit coupling rest on a further run, with no atom moved and the spins started along c. All the others leave it out.", "Moments that are too large can reverse the polarisation's sign, as they do in iron.", "r²SCAN puts the magnetic metals Cr, Fe and Co too low in energy beside many of their compounds, so one that has been made can seem unstable, most of all where that element is among its competing phases.", "In our tests r²SCAN made most magnetic metals' net moments too large, a few by over half. A weak moment can be several times too large, and even a large one may not be real."], "caution": "Some of these results are doubtful; see the notes after them.", "values": {"magnetic_order": "ferromagnetic", "kind_of_order_is_decided_in_this_method": false, "net_moment_μB_per_formula_unit": 2.53, "magnetisation_T": 0.21, "site_moments_μB": {"Co": 2.25, "Pt2": 0.21}, "spin_polarisation_at_fermi_level_percent": -18, "with_spin_orbit": {"sizes_of_spin_moments_μB": {"Co": 2.24, "Pt": {"from": 0.0, "to": 0.2}}, "net_spin_moment_μB_per_formula_unit": 2.52}, "without_it_on_the_same_k_points": {"sizes_of_spin_moments_μB": {"Co": 2.24, "Pt": {"from": 0.0, "to": 0.21}}, "net_spin_moment_μB_per_formula_unit": 2.52}, "list_of_orders": [{"order": "spins opposed in none of the Co–Co pairs at 2.82 Å and half at 17.60 Å", "energy_meV_per_magnetic_atom": -3.1}, {"order": "spins opposed in none of the Co–Co pairs at 2.82 Å and all at 17.60 Å", "energy_meV_per_magnetic_atom": -1.2}, {"order": "parallel spins", "energy_meV_per_magnetic_atom": 0}, {"order": "spins opposed in 1/4 of the Co–Co pairs at 2.82 Å and none at 17.60 Å", "energy_meV_per_magnetic_atom": 54}, {"order": "spins opposed in all of the Co–Co pairs at 2.82 Å and none at 17.60 Å", "energy_meV_per_magnetic_atom": 94}]}, "structure": {"cell": {"a": 2.823, "c": 17.604}, "sites": [["Co", "1a", 0, 0, 0], ["Pt", "1d", 0.5, 0.5, 0.5], ["Pt", "2h", 0.5, 0.5, 0.0988], ["Pt", "2h", 0.5, 0.5, 0.2997], ["Zn", "2g", 0, 0, 0.1993], ["Zn", "2g", 0, 0, 0.3997]], "relaxed_in": "r²SCAN", "starting_structure": "a calculated one from the Alexandria database"}, "ground_state": {"method": "r²SCAN", "program": "dft", "energy_above_hull_meV_per_atom": 9}, "notes_on_the_results": {"notes": ["By their coarse meshes of k-points, the list's energies can be several meV off.", "The polarisation is averaged over about 0.1 eV, and is negative since it favours the minority spin.", "The magnetic order is undecided, since the lowest states are too close to rank with confidence. One of them has opposed spins and no net moment, and the values are for another.", "This is the lowest state found from 11 collinear starts. The list's distances and energies, per Co, are from rougher runs with fewer k-points, on the structure relaxed from parallel spins. With the two compared states relaxed and with the full k-points, the best other state lies 1.1 meV per Co higher. The list leaves out further states, from +69 up.", "The search for the ground state has two passes, and its times and messages cover both. That descent is used where it ends clearly lower. The competing phases had no such descent, so a magnetic one may have a lower state too, which would raise the crystal against it. Other runs, those with parallel spins too, may have ended in higher fillings of the orbitals with no warning, so the differences between the magnetic orders can be off either way.", "The filling of the orbitals can lower the symmetry, and so split sites and k-points that would be equivalent. The space group, polarity and names of k-points here are those of the structure with any slight distortion averaged out."]}}